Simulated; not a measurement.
{"formula": "BeAl2O4", "space_group": "Pnma", "property": "the gap, split-off energies, and Rashba and valley splittings of an insulator", "method": {"name": "a study of the band edges with spin–orbit coupling, starting from the crystal as relaxed in r²SCAN", "program": "dft", "settings": {"functional": "r2SCAN"}, "run_in": "r²SCAN with spin–orbit coupling", "as_run": ["The DFT code calculated the crystal again in r²SCAN with spin–orbit coupling, self-consistently and with no atom moved."], "in_general": "The DFT code finds the band edges self-consistently with spin–orbit coupling, on the ground state's structure. A Rashba or other linear coefficient is half the slope at which the spins' branches part, from where time reversal joins them. In r²SCAN, split-off energies lie typically 5% under the measurements in Carrier and Wei (arXiv:cond-mat/0403409). One giant Rashba splitting matches Sakano's photoemission (arXiv:1205.3005). The gaps are too narrow. The DFT code gives the levels and spins. Our own scripts take their differences and slopes, and take the crystal field out of a split-off energy by Hopfield's model."}, "notes": ["The DFT code calculated the crystal again in r²SCAN with spin–orbit coupling, self-consistently and with no atom moved.", "The crystal has an inversion, which with time reversal keeps every level twofold, so no band's spins are split."], "values": {"band_gap_with_spin–orbit_coupling_in_r²SCAN_in_eV": 7.35, "split-off_energy_of_the_valence_edge_in_r²SCAN_in_eV": null, "spin_splitting_at_the_valence_edge_in_r²SCAN_in_meV": 0, "linear_coefficient_of_the_valence_edge's_spin_splitting_in_r²SCAN_in_eV_Å": 0, "share_of_Rashba's_pattern_in_the_valence_edge's_spins_in_r²SCAN_in_%": 0, "share_of_the_valence_edge's_spins_on_one_axis_in_r²SCAN_in_%": null, "overall_share_of_the_valence_edge's_spins_on_one_axis_in_r²SCAN_in_%": null, "split-off_energy_of_the_conduction_edge_in_r²SCAN_in_eV": null, "spin_splitting_at_the_conduction_edge_in_r²SCAN_in_meV": 0, "linear_coefficient_of_the_conduction_edge's_spin_splitting_in_r²SCAN_in_eV_Å": 0, "share_of_Rashba's_pattern_in_the_conduction_edge's_spins_in_r²SCAN_in_%": 0, "share_of_the_conduction_edge's_spins_on_one_axis_in_r²SCAN_in_%": null, "overall_share_of_the_conduction_edge's_spins_on_one_axis_in_r²SCAN_in_%": null, "valley_splitting_of_the_valence_edge_in_r²SCAN_in_meV": 0}, "structure": {"cell": {"a": 9.403, "b": 5.473, "c": 4.422}, "sites": [["Be", "4c", 0.0925, 0.25, 0.4328], ["Al", "4a", 0, 0, 0], ["Al", "4c", 0.2726, 0.25, 0.9949], ["O", "4c", 0.0903, 0.25, 0.7868], ["O", "4c", 0.4333, 0.25, 0.241], ["O", "8d", 0.1632, 0.0157, 0.2568]], "relaxed_in": "r²SCAN", "starting_structure": "a measured one from the Crystallography Open Database"}, "notes_on_the_results": {"notes": ["Band gap with the coupling: 7.35 eV, direct, at Γ, against 7.35 eV without it.", "Without the coupling, neither edge is a threefold level that lies clear of the other bands, so no split-off energy is given."]}, "run_times": {"this_calculation": ["r²SCAN+SOC single point with band energies (28 atoms, 48 k-points, with a search for the band edges over many further k-points): 3.0 min on 16 vCPUs (Intel Xeon)."]}}